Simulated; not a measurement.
{"formula": "Zr2Cr3Fe", "space_group": "Amm2", "property": "plasma frequency and Fermi velocity", "method": {"name": "r²SCAN", "program": "The DFT code and BoltzTraP2 26.3.1", "known_error": "In our tests on 28 metals, its plasma frequencies missed the measured ones by 13% in the median and were mostly too high, most of all in the magnets Fe and FeSn, at 1.7 and 2.6 times the measured."}, "notes": ["BoltzTraP2 interpolated the bands from 847 irreducible k-points. The sums over the Fermi surface are at 300 K, without spin–orbit coupling, averaged over magnetic domains. The plasma frequency is Drude's, unscreened. All electrons are taken to have one mean free path λ, which isn't calculated. Correlations that make electrons heavier are left out.", "These are the figures of the magnetic order that is given, and can change much with that order.", "The remaining notes are on the crystal's structure and ground state.", "r²SCAN puts the magnetic metals Cr, Fe and Co too low in energy beside many of their compounds, so one that has been made can seem unstable, most of all where that element is among its competing phases.", "A non-collinear magnetic order, of which none was calculated, may be lower.", "r²SCAN can give a metal moments that are too large, or that the real one lacks, and can choose the wrong order.", "r²SCAN's large moments on Cr made several metals' volumes over 5% too large in our tests."], "caution": "The crystal's structure or ground state is in some doubt; see the notes after the results.", "values": {"plasma_frequency_eV": 1.89, "rms_fermi_velocity_1e5_m_per_s": 1.58, "resistivity_times_mean_free_path_1e-16_ohm_m2": 23.8, "lowest_plasma_frequency_eV": 1.57, "highest_plasma_frequency_eV": 2.14, "resistivity_times_mean_free_path_along_best_axis_1e-16_ohm_m2": 19.9, "resistivity_times_mean_free_path_along_worst_axis_1e-16_ohm_m2": 31.7, "spin_polarisation_of_current_percent": 12}, "structure": {"cell": {"a": 8.239, "b": 5.117, "c": 9.193}, "sites": [["Zr", "4c", 0.1952, 0, 0], ["Zr", "4c", 0.3177, 0, 0.3322], ["Cr", "2a", 0, 0, 0.5028], ["Cr", "2b", 0.5, 0, 0.8359], ["Cr", "4c", 0.261, 0, 0.6645], ["Cr", "4d", 0, 0.2448, 0.254], ["Fe", "4e", 0.5, 0.2435, 0.0805]], "relaxed_in": "r²SCAN", "starting_structure": "a calculated one from the Materials Project"}, "ground_state": {"method": "r²SCAN", "program": "dft", "energy_above_hull_meV_per_atom": 129, "magnetic_order": "ferrimagnetic"}, "notes_on_the_results": {"notes": ["The plasma frequency is 2.14 eV along b, 1.92 along c and 1.57 along a, with a root mean square of 1.89.", "The resistivity times λ is 19.9 × 10⁻¹⁶ Ω m² along b, 22.7 along c and 31.7 along a, with a harmonic mean of 23.8.", "The mean plasma frequency is 1.42 eV for the majority spin and 1.25 eV for the minority spin, which add in squares. In these sums the two spins have 0.40 and 0.48 states per eV and atom, with root-mean-square velocities of 1.76 and 1.42 × 10⁵ m/s. With one relaxation time, the current's spin polarisation is 12%, in favour of the majority spin.", "The remaining notes are on the crystal's structure and ground state.", "Another structure of this formula, one built by analogy with a form of Zr₂V₃Fe, in space group C2/m, lies 6 meV per atom below the crystal.", "In its magnetic order, a distortion strains the crystal by up to 1.4% and shifts atoms by up to 0.05 Å, which is averaged out in the structure that is given."]}, "run_times": {"this_property": ["r²SCAN single point with band energies, 6 runs (12 atoms, 480 k-points, spin-polarised): from 1.7 min (bands at 126 k-points) to 3.3 min (bands at 320 k-points) on 16 vCPUs (AMD EPYC), summing to 15 min.", "BoltzTraP2, band interpolation and Boltzmann transport, 3 runs (12 atoms): from 5 s (18 bands, 126 irreducible k-points) to 9 s (18 bands, 847 irreducible k-points) on 4 vCPUs (AMD EPYC), summing to 19 s.", "Together these used 4.0 vCPU-hours."]}}